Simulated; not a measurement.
{"formula": "Cd3(BO3)(PO4)", "space_group": "Pna2_1", "property": "effective masses", "method": {"name": "r²SCAN without spin–orbit coupling or phonons, as the bare bands' conductivity masses, averaged over each edge's carriers at 300 K", "program": "The DFT code and BoltzTraP2 26.3.1", "known_error": "We have no test on bands as narrow as its holes', whose masses depend strongly on the functional, and whose real carriers often hop as small polarons, while in our tests the electrons' masses of 12 semiconductors were 8% off HSE06's."}, "notes": ["A carrier's mass is the harmonic mean over directions.", "The distance to the next band is the least at one k-point, among the states within 0.1 eV of the edge.", "Coordinates of k are in the reciprocal axes of the conventional cell.", "The remaining notes are on the crystal's structure and ground state.", "The gap in r²SCAN is typically 20 to 30% too narrow, by our tests."], "values": {"electron_mass_mₑ": 0.41, "electron_masses_by_direction_mₑ": {"along b": 0.38, "along c": 0.39, "along a": 0.46}, "electron_density_of_states_mass_mₑ": 0.41, "effective_density_of_conduction_states_at_300_K_per_cm3": 6.5e+18, "conduction_bottom_at": "Γ", "distance_to_the_next_conduction_band_eV": 0.83, "hole_mass_mₑ": 4.2, "hole_masses_by_direction_mₑ": {"along a": 2.8, "along c": 4.6, "along b": 7.1}, "hole_density_of_states_mass_mₑ": 11, "effective_density_of_valence_states_at_300_K_per_cm3": 8.8e+20, "valence_top_at": "near k = (0, 0.33, 0.4)", "distance_to_the_next_valence_band_eV": 0.0}, "structure": {"cell": {"a": 13.264, "b": 8.858, "c": 5.094}, "sites": [["Cd", "4a", 0.0979, 0.0896, 0], ["Cd", "4a", 0.138, 0.5961, 0.483], ["Cd", "4a", 0.2464, 0.2607, 0.4868], ["B", "4a", 0.2281, 0.9299, 0.4843], ["P", "4a", 0.004, 0.7301, 0.0086], ["O", "4a", 0.0041, 0.1121, 0.3824], ["O", "4a", 0.0102, 0.7455, 0.3118], ["O", "4a", 0.0901, 0.3609, 0.4279], ["O", "4a", 0.099, 0.6456, 0.9172], ["O", "4a", 0.2188, 0.0388, 0.677], ["O", "4a", 0.2201, 0.9672, 0.2215], ["O", "4a", 0.2489, 0.7818, 0.5486]], "relaxed_in": "r²SCAN", "starting_structure": "a calculated one from the Materials Project"}, "ground_state": {"method": "r²SCAN", "program": "dft", "energy_above_hull_meV_per_atom": 0, "magnetic_order": "none"}, "run_times": {"this_property": ["r²SCAN single point with band energies, 6 runs (48 atoms, 16 k-points): from 26 s (bands at 21 k-points) to 5.2 min (bands at 320 k-points) on 16 vCPUs (AMD EPYC), summing to 16 min.", "r²SCAN single point with band energies (48 atoms, 16 k-points, bands at 1 k-point): 40 s on 4 vCPUs (AMD EPYC).", "BoltzTraP2, band interpolation and Boltzmann transport (48 atoms, 10 bands, 415 irreducible k-points): 13 s on 4 vCPUs (AMD EPYC).", "Together these used 4.2 vCPU-hours."]}}